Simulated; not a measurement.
{"formula": "MnRhZn4", "space_group": "Immm", "property": "electric field gradients and quadrupole couplings", "method": {"name": "r²SCAN", "program": "dft", "known_error": "In our tests on 74 crystals, none a known magnet or with a U, 83 quadrupole couplings lay typically 10% from the measured ones, but small ones can be far off, and in four salts with nearly degenerate d orbitals Fe's Mössbauer splittings were mostly 1.6 to 3 times too large."}, "notes": ["The gradients are for atoms at rest. Vzz is the tensor's principal value of largest size. A coupling is the size of eQVzz/h, for the isotope's tabulated quadrupole moment Q (Stone, IAEA, INDC(NDS)-0833, 2021).", "The gradients are those of the magnetic state, whose order, uneven filling of the orbitals or slight distortion can give a site a gradient or an asymmetry that the structure's symmetry forbids. Where it makes a site's atoms differ, the largest is given. An NQR line leaves out the hyperfine field of that order, which would split it.", "The remaining notes are on the crystal's structure and ground state.", "r²SCAN can give a metal moments that are too large, or that the real one lacks, and can choose the wrong order."], "caution": "Some of these results are doubtful; see the notes after them.", "structure": {"cell": {"a": 4.223, "b": 5.35, "c": 7.297}, "sites": [["Mn", "2a", 0, 0, 0], ["Rh", "2d", 0.5, 0, 0.5], ["Zn", "8l", 0, 0.2493, 0.3346]], "relaxed_in": "r²SCAN", "starting_structure": "a calculated one from the Alexandria database"}, "values": {"sites": {"Mn": {"Vzz_1e21_V_per_m2": -7.8, "asymmetry": 0.45, "Vzz_axis": "along b (towards a neighbouring Rh)", "isotope": "55Mn", "quadrupole_coupling_size_MHz": 62.2, "highest_NQR_line_MHz": 18.0}, "Rh": {"Vzz_1e21_V_per_m2": -3.58, "asymmetry": 0.83}, "Zn": {"Vzz_1e21_V_per_m2": 3.85, "asymmetry": 0.16, "isotope": "67Zn", "quadrupole_coupling_size_MHz": 11.3, "highest_NQR_line_MHz": 3.39}}}, "ground_state": {"method": "r²SCAN", "program": "dft", "energy_above_hull_meV_per_atom": 11, "magnetic_order": "antiferromagnetic"}, "notes_on_the_results": {"notes": ["By Löwdin's projections, Mn's d orbitals hold 5.65 electrons, and dxy + dx²−y² − (dxz + dyz)/2 − dz² is −0.07, with z along the axis of Vzz. These counts move charge from anions to cations, so they compare only between sites with like neighbours, and to about 0.03 electron. A positive imbalance makes Vzz more positive, but uneven p orbitals, which aren't counted, often outweigh it.", "At Rh and Zn, a coarser mesh of k-points may change the gradient by up to a quarter, or by 0.04 × 10²¹ V/m² where it is small.", "Where the asymmetry is near 1, Vzz's sign and axis say little."]}, "run_times": {"this_property": ["r²SCAN single point with electric field gradients, 2 runs (12 atoms, spin-polarised): 23 s (576 k-points) and 32 s (1,152 k-points) on 16 vCPUs (AMD EPYC).", "r²SCAN single point (12 atoms, 576 k-points, spin-polarised): 24 s on 16 vCPUs (AMD EPYC).", "Together these used 21 vCPU-minutes."]}}